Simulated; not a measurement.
{"material": "amorphous SiO₂/largely crystalline HfO₂ with an oxide layer of 50% Dy and 50% Gd, at 3.6×10¹⁴ cations/cm²", "family": "thinner and thicker dipole layers between amorphous silica and largely crystalline hafnia", "design": {"dopant": "Dy", "codopant": "Gd", "share": 50, "cations": 4}, "added_cations_1e14_per_cm2": {"Dy": 1.81, "Gd": 1.81}, "method": "Learned potentials made this structure. NEP89 quenched the two films, and PET-MAD relaxed them, and then, with every mass set to 25 u, melted the middle of the stack at 5000 K, held it at 3200 K for 4.5 ps, cooled it to 1400 K in 9 ps and then to 100 K, and relaxed it. r²SCAN in VASP at 420 eV (PAW, Γ point, dipole correction) then relaxed it for up to 12 steps, towards 0.12 eV/Å. Atoms tagged 0 stayed where the potentials put them, and those tagged 2 moved as one body. A threshold shift is the vacuum step of a blank, which is the same stack with a layer of HfO₂, less this stack's. The learned potential is poor for open 4f shells, so it melted Y in place of Dy, and only the DFT relaxation tells the two apart. There Dy is trivalent, with its 4f electrons held in the core, so their levels are left out of the gap. The learned potential is poor for open 4f shells, so it melted Y in place of Gd, and only the DFT relaxation tells the two apart. There Gd is trivalent, with its 4f electrons held in the core, so their levels are left out of the gap. Our DFT code has no PAW file of Eu, Gd or Yb with 4f in the core, so VASP calculated these cells. The undoped ones are our DFT code's. The blank's layer has as many cations as this one. What HSE06 adds to the blank is taken from a blank with eight. No cell was tested for whether bonds still join the silica to the hafnia.", "check_against_measurements": "At this dose the method failed its check. With La, Al and Y, mean shifts from the blank were 0.165 V off, where predicting no shift gives 0.166, though the three came out in the measured order. From the stack with no layer, which wasn't the check's zero, they were 0.05 V off. The measured values were interpolated or scaled from other doses, and the other elements and quantities are unchecked at this one. Measured with Dy alone, in other stacks: about −0.25 V from a 1 nm cap, of which an unknown share reached the interface (Van Elshocht et al., Journal of Vacuum Science and Technology B 27, 209, 2009). Measured with Gd alone, in other stacks: about −0.35 V from a cap of unknown dose, though +0.11 V without the gate's silicon overlayer (Caraveo-Frescas et al., Applied Physics Letters, 2012).", "limits": "There is no silicon channel, gate metal or fixed charge, and the layer was put at the interface by hand. The potentials have no explicit long-range electrostatics. PET-MAD's energies favour large dipoles more than r²SCAN's do, so it probably exaggerates differences between layers. The slab's free faces can set its gap. The melt's height is fixed by an assumed volume for each oxide, which the added thickness mostly repeats.", "note": "This is one small glass. Its step scatters from glass to glass by 0.6 to 1.2 V, depending on the layer, so only the mean of many is a prediction. A state's shares are of its weight inside VASP's PAW spheres, and another division would give other shares.", "caution": "Some of these results are doubtful; see the notes after them.", "zero_of_the_shifts": "The blank only adds HfO₂ to HfO₂, which should shift nothing, yet its vacuum step lies 0.21 ± 0.05 V from that of the stack with no layer, for an unknown cause. So the zero of these shifts is unsure by about that much, and those from the blank were mostly more negative than the measured ones.", "threshold_shift_of_all_cells_V": {"mean": -0.305, "standard_error": 0.072, "cells": 127, "mean_from_the_stack_with_no_layer": -0.09}, "r2SCAN": {"vacuum_step_hafnia_less_silica_eV": -1.265, "slab_gap_eV": 3.963, "highest_filled_state_shares": {"O": 0.9, "Si": 0.0, "Hf": 0.06, "Gd": 0.02, "Dy": 0.03}, "lowest_empty_state_shares": {"O": 0.13, "Si": 0.0, "Hf": 0.87, "Gd": 0.0, "Dy": 0.0}, "threshold_shift_V": 0.58, "largest_force_left_eV_per_angstrom": 0.245, "dopants": {"Dy": {"effective_coordination_number": 4.99, "oxygen_bond_angstrom": 2.257, "share_of_its_oxygens_on_Si": 0.73, "share_of_its_oxygens_on_Hf": 0.45}, "Gd": {"effective_coordination_number": 5.45, "oxygen_bond_angstrom": 2.306, "share_of_its_oxygens_on_Si": 0.5, "share_of_its_oxygens_on_Hf": 0.67}}, "Si_O_Si_bridges": 41, "oxygens_on_one_Si": 14, "O_O_bonds": 0}, "structure_from_the_learned_potentials": {"cell_angstrom": [10.5, 10.5, 28.0], "elements": "O O O Si O Si Si Si O O O O O O Si O Si Si O O O O O O Si O Si O O Si Si Si O Si O O O Si Si O O O O O O O O Si O O O Si O Si O O O O O O Si O Si O Si O Si O Si O Si O O O O O O O Hf O O O O O O Hf Hf Hf O Hf O Hf O O Hf O O O O O O O O O O Hf O O Hf O O O O Hf O Hf Hf O O O O Hf O Hf O O Hf O O O Hf Hf O O Hf Hf Hf Hf O Hf Hf O O Hf Gd O O O O O O Dy Gd Dy", "tags": "1010001111111110011110001100010101011111001110111010111000000010011100001121121121221222111112221212112112221122111122222121122111112122222122211111111111", "positions_angstrom": [[10.042, 10.1, 14.594], [4.009, 0.845, 5.976], [1.506, 2.901, 12.054], [4.506, 9.771, 6.09], [3.148, 3.468, 6.443], [2.521, 4.906, 7.039], [3.517, 5.126, 10.028], [9.305, 2.931, 9.468], [5.349, 10.283, 12.627], [0.738, 7.64, 15.004], [9.685, 2.453, 13.168], [1.428, 8.834, 12.947], [2.481, 5.92, 10.949], [9.706, 6.819, 12.428], [5.563, 1.458, 12.519], [4.399, 2.02, 8.336], [7.486, 9.611, 6.282], [4.024, 2.155, 9.92], [4.477, 1.99, 13.591], [2.706, 1.265, 10.219], [7.856, 8.718, 12.583], [7.993, 0.663, 6.141], [10.472, 0.589, 6.525], [8.596, 8.468, 5.868], [4.88, 9.347, 11.36], [7.425, 6.611, 10.977], [9.773, 7.464, 6.424], [3.448, 8.718, 5.379], [9.188, 4.302, 8.553], [1.334, 1.818, 10.876], [3.411, 1.947, 7.038], [8.536, 7.649, 11.626], [0.634, 7.739, 5.534], [0.654, 3.124, 13.423], [2.069, 1.305, 7.696], [0.845, 0.375, 11.502], [4.9, 6.104, 16.757], [0.837, 9.197, 14.48], [3.671, 6.071, 15.6], [8.472, 3.064, 10.85], [2.666, 6.396, 6.331], [0.243, 10.16, 8.921], [9.069, 8.446, 10.282], [3.428, 3.566, 10.341], [10.477, 4.12, 19.056], [9.349, 5.873, 6.351], [5.659, 9.822, 10.026], [1.669, 9.49, 11.455], [1.098, 8.352, 10.427], [8.902, 1.745, 8.419], [5.209, 1.809, 10.97], [9.834, 4.478, 7.064], [5.068, 5.426, 10.454], [8.28, 3.02, 12.503], [0.34, 2.529, 9.829], [1.863, 9.152, 7.22], [10.144, 7.732, 8.0], [6.03, 9.548, 5.509], [9.42, 3.087, 6.259], [0.948, 4.583, 7.213], [9.185, 1.55, 6.819], [3.348, 5.159, 8.397], [5.895, 6.784, 10.531], [7.209, 9.273, 7.845], [2.166, 7.961, 6.105], [7.109, 1.868, 12.777], [10.352, 8.632, 9.356], [7.969, 4.385, 13.25], [1.078, 0.036, 7.581], [4.611, 9.432, 7.688], [5.838, 8.989, 8.643], [5.655, 7.423, 9.031], [0.135, 9.314, 17.198], [1.577, 2.42, 14.542], [1.761, 4.174, 22.568], [0.537, 4.728, 13.741], [10.459, 7.572, 18.993], [4.2, 0.665, 22.618], [1.048, 0.69, 16.795], [7.627, 9.766, 17.308], [1.796, 2.427, 20.612], [8.038, 4.24, 18.548], [1.76, 0.674, 22.565], [7.013, 7.668, 22.569], [4.447, 9.739, 16.977], [5.638, 4.168, 21.095], [0.389, 4.17, 21.093], [8.306, 5.917, 22.193], [4.996, 0.735, 18.98], [9.262, 2.527, 18.527], [2.54, 2.102, 16.775], [3.775, 5.957, 18.587], [2.97, 4.136, 18.749], [4.203, 4.167, 22.619], [5.637, 0.666, 21.096], [9.45, 0.67, 22.621], [2.274, 0.452, 18.493], [1.798, 9.418, 20.611], [5.019, 7.698, 19.03], [9.453, 4.169, 22.618], [2.044, 10.007, 15.28], [3.468, 7.28, 14.578], [9.769, 2.422, 20.803], [5.175, 7.791, 11.621], [2.555, 7.763, 18.33], [8.304, 9.416, 22.194], [9.774, 9.422, 20.805], [4.521, 2.416, 20.805], [9.134, 9.234, 18.558], [10.106, 5.905, 16.913], [7.048, 5.919, 20.609], [9.772, 5.919, 20.799], [8.426, 7.599, 15.419], [3.479, 2.775, 15.108], [5.438, 4.512, 18.922], [9.239, 5.802, 18.698], [8.303, 2.419, 22.196], [4.522, 9.416, 20.803], [7.049, 9.413, 20.612], [7.012, 4.171, 22.566], [1.762, 7.667, 22.562], [6.126, 0.59, 17.104], [1.798, 5.915, 20.606], [0.962, 7.342, 17.036], [3.791, 4.658, 14.816], [4.523, 5.916, 20.802], [0.386, 0.672, 21.095], [7.989, 7.407, 18.333], [7.436, 2.12, 17.503], [2.457, 5.938, 16.695], [3.694, 9.349, 18.765], [3.433, 2.26, 18.575], [9.454, 7.667, 22.615], [9.828, 0.616, 19.043], [0.389, 7.668, 21.09], [5.641, 7.666, 21.096], [3.053, 5.916, 22.191], [3.052, 2.418, 22.194], [4.202, 7.666, 22.619], [6.454, 3.932, 17.346], [3.054, 9.415, 22.193], [7.046, 2.417, 20.613], [7.009, 0.667, 22.566], [6.877, 7.242, 16.598], [9.084, 5.703, 14.576], [3.271, 9.504, 11.322], [6.11, 0.395, 15.182], [4.918, 2.575, 16.837], [10.239, 2.127, 16.895], [6.014, 8.249, 15.17], [7.317, 5.297, 16.137], [1.394, 6.491, 12.673], [7.868, 9.55, 14.502], [4.328, 9.391, 14.798]]}, "structure_after_r2SCAN": {"cell_angstrom": [10.5, 10.5, 28.0], "elements": "O O O Si O Si Si Si O O O O O O Si O Si Si O O O O O O Si O Si O O Si Si Si O Si O O O Si Si O O O O O O O O Si O O O Si O Si O O O O O O Si O Si O Si O Si O Si O Si O O O O O O O Hf O O O O O O Hf Hf Hf O Hf O Hf O O Hf O O O O O O O O O O Hf O O Hf O O O O Hf O Hf Hf O O O O Hf O Hf O O Hf O O O Hf Hf O O Hf Hf Hf Hf O Hf Hf O O Hf Gd O O O O O O Dy Gd Dy", "tags": "1010001111111110011110001100010101011111001110111010111000000010011100001121121121221222111112221212112112221122111122222121122111112122222122211111111111", "positions_angstrom": [[10.102, 9.963, 14.603], [4.009, 0.845, 5.976], [1.504, 2.701, 12.128], [4.506, 9.771, 6.09], [3.148, 3.468, 6.443], [2.521, 4.906, 7.039], [3.557, 5.065, 10.018], [9.292, 2.919, 9.474], [5.514, 10.13, 12.584], [0.558, 7.38, 14.86], [9.565, 2.254, 13.071], [1.249, 8.524, 12.784], [2.565, 5.869, 10.975], [9.815, 6.471, 12.279], [5.515, 1.307, 12.506], [4.399, 2.02, 8.336], [7.486, 9.611, 6.282], [3.998, 2.093, 9.917], [4.332, 1.709, 13.531], [2.696, 1.166, 10.201], [8.027, 8.355, 12.658], [7.993, 0.663, 6.141], [10.472, 0.589, 6.525], [8.596, 8.468, 5.868], [4.927, 9.224, 11.365], [7.519, 6.495, 10.815], [9.773, 7.464, 6.424], [3.448, 8.718, 5.379], [9.188, 4.302, 8.553], [1.313, 1.674, 10.891], [3.411, 1.947, 7.038], [8.681, 7.4, 11.568], [0.634, 7.739, 5.534], [0.535, 2.834, 13.437], [2.069, 1.305, 7.696], [0.877, 0.205, 11.502], [4.711, 5.772, 16.53], [0.785, 8.914, 14.324], [3.476, 5.756, 15.403], [8.384, 3.013, 10.808], [2.666, 6.396, 6.331], [0.243, 10.16, 8.921], [9.256, 8.363, 10.365], [3.396, 3.504, 10.334], [10.242, 3.789, 18.827], [9.349, 5.873, 6.351], [5.606, 9.795, 10.021], [1.709, 9.318, 11.418], [1.329, 8.326, 10.19], [8.902, 1.745, 8.419], [5.162, 1.716, 10.974], [9.834, 4.478, 7.064], [5.132, 5.328, 10.38], [8.189, 2.925, 12.451], [0.304, 2.468, 9.906], [1.863, 9.152, 7.22], [10.144, 7.732, 8.0], [6.03, 9.548, 5.509], [9.42, 3.087, 6.259], [0.948, 4.583, 7.213], [9.185, 1.55, 6.819], [3.348, 5.159, 8.397], [5.965, 6.684, 10.466], [7.209, 9.273, 7.845], [2.166, 7.961, 6.105], [7.018, 1.806, 12.78], [10.446, 8.606, 9.334], [7.891, 4.284, 13.205], [1.078, 0.036, 7.581], [4.611, 9.432, 7.688], [5.838, 8.989, 8.643], [5.655, 7.423, 9.031], [0.013, 9.096, 17.048], [1.346, 1.916, 14.512], [1.524, 3.847, 22.323], [0.483, 4.416, 13.823], [10.272, 7.257, 18.77], [3.962, 0.338, 22.373], [0.849, 0.488, 16.328], [7.39, 9.491, 17.156], [1.559, 2.1, 20.366], [7.816, 3.927, 18.378], [1.522, 0.347, 22.319], [6.775, 7.341, 22.324], [4.336, 9.367, 16.763], [5.4, 3.841, 20.85], [0.152, 3.844, 20.847], [8.068, 5.59, 21.947], [4.743, 0.434, 18.769], [9.011, 2.204, 18.331], [2.267, 1.932, 16.666], [3.576, 5.651, 18.376], [2.768, 3.857, 18.588], [3.965, 3.84, 22.374], [5.4, 0.339, 20.85], [9.213, 0.343, 22.375], [2.1, 0.108, 18.184], [1.561, 9.092, 20.365], [4.864, 7.359, 18.773], [9.216, 3.842, 22.373], [2.053, 9.635, 15.083], [3.282, 6.93, 14.325], [9.531, 2.095, 20.557], [5.277, 7.678, 11.59], [2.377, 7.462, 18.172], [8.066, 9.09, 21.949], [9.536, 9.095, 20.56], [4.283, 2.09, 20.56], [8.965, 8.946, 18.328], [9.978, 5.626, 16.73], [6.81, 5.592, 20.364], [9.534, 5.592, 20.554], [8.32, 7.473, 15.548], [3.301, 2.464, 15.027], [5.227, 4.191, 18.695], [9.022, 5.486, 18.455], [8.065, 2.092, 21.95], [4.285, 9.089, 20.557], [6.811, 9.086, 20.366], [6.775, 3.844, 22.32], [1.524, 7.341, 22.317], [5.907, 0.324, 16.962], [1.561, 5.589, 20.361], [0.78, 7.108, 16.909], [3.512, 4.329, 14.626], [4.285, 5.59, 20.557], [0.149, 0.345, 20.85], [7.811, 7.128, 18.245], [7.202, 1.846, 17.314], [2.268, 5.7, 16.504], [3.474, 9.081, 18.517], [3.147, 1.959, 18.444], [9.216, 7.34, 22.37], [9.478, 0.312, 18.903], [0.152, 7.341, 20.845], [5.403, 7.339, 20.85], [2.816, 5.589, 21.946], [2.815, 2.091, 21.948], [3.965, 7.339, 22.374], [6.269, 3.676, 17.147], [2.816, 9.088, 21.948], [6.808, 2.09, 20.367], [6.772, 0.34, 22.32], [6.641, 7.045, 16.547], [9.02, 5.622, 14.516], [3.325, 9.397, 11.586], [5.959, 0.127, 15.059], [4.702, 2.29, 16.614], [9.94, 1.758, 16.687], [5.917, 7.916, 14.955], [7.188, 5.134, 16.103], [1.47, 6.14, 12.75], [7.806, 9.346, 14.502], [4.275, 9.105, 14.573]]}, "notes_on_the_results": {"known_limit": "Where our DFT code holds a lanthanide's 4f shell in the core, it uses pslibrary's PAW files with an added f projector. That projector was set by agreement with VASP, so a repeat in VASP isn't wholly independent. "}, "run_times": ["melt and quench of 2 cells with the learned potential PET-MAD, 64 runs (154 atoms): 1,922 to 4,210 s each on 4 vCPUs (AMD EPYC, Intel Xeon).", "r²SCAN relaxation in VASP, 128 runs (154 atoms): 624 to 10,352 s each on 16 vCPUs (AMD EPYC, Intel Xeon).", "HSE06 single point in VASP, 4 runs (154 atoms): 999 to 1,909 s each on 16 vCPUs (AMD EPYC, Intel Xeon)."]}